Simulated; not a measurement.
{"title": "C₂H₂(g) → C₂H₂*, at the two atoms of the upper terrace's last dimer (bare Si and bare Si) on otherwise H-covered Si(001)-2×1 with rebonded SB steps", "sort": "addition to dangling bonds", "process": "epitaxy on Si from the vapour, or its doping, pretreatment or contamination", "equation": "C₂H₂(g) → C₂H₂*", "surface": "H-covered Si(001)-2×1 with rebonded SB steps: a strip of the top layer, three dimers long, that repeats every eight surface spacings. The steps cross its dimer rows, and the lower terrace's first atoms are bonded to their edges. Each dangling bond bears H, except at the reacting site. The site is the two atoms of the upper terrace's last dimer (Si and Si), which are bare. What it costs to uncover a site isn't counted. In the equation, * marks a group on the surface.", "molecules": ["acetylene"], "series": [{"series": "addition to dangling bonds, as the reaction changes (crystal: Si; face: (001)-2×1 with rebonded SB steps; cover of the other sites: H; at the two atoms of the upper terrace's last dimer (bare Si and bare Si))", "what_changes": "the reaction", "here": "C₂H₂(g) → C₂H₂*"}, {"series": "addition to dangling bonds, as the site changes (reaction: C₂H₂(g) → C₂H₂*; crystal: Si; face: (001)-2×1 with rebonded SB steps; cover of the other sites: H)", "what_changes": "the site", "here": "at the two atoms of the upper terrace's last dimer (bare Si and bare Si)"}, {"series": "addition to dangling bonds, as the cover of the other sites changes (reaction: C₂H₂(g) → C₂H₂*; crystal: Si; face: (001)-2×1 with rebonded SB steps; at the two atoms of the upper terrace's last dimer (bare Si and bare Si))", "what_changes": "the cover of the other sites", "here": "H"}], "method": {"slab": "The slab has 7 atomic layers, and was built at the bulk's r²SCAN+rVV10 lattice constants. Its lowest two layers are held, as is the underside's ending of H. The top's reconstruction and cover were chosen, and weren't tested against others. For this record DFT relaxed all but the 128 held atoms of the slab's 294 (Si₂₀₄H₉₀), in a periodic cell of 15.37 by 30.75 Å at 90° (4.73 nm²) that is 25 Å high.", "dft": "Plane-wave PAW DFT in our DFT code, with a cutoff of 510 eV (around which the plane waves fade out), the single k-point (0.25, 0.25), Gaussian smearing of 0.02 eV and a dipole correction. Each gas is one molecule in a box, at the same cutoff. Structures were converged on r²SCAN+rVV10's own forces, to 0.03 eV/Å unless a doubt says otherwise, by our optimiser, in which a learned potential only chooses the next point. Each energy is then a single point with a search for lower electronic states, magnetic ones included. The values in HSE06-D3(BJ), rev-vdW-DF2 and RPBE are such single points on r²SCAN+rVV10's structures, and not those methods' own minima or saddles. RPBE has no dispersion term, so can put a state that dispersion binds, as it does a large adsorbed molecule, far too high.", "search": "Paths were searched with the potential PET-MAD (PET-MAD-S 1.6, learned from r²SCAN without spin), with D3(BJ) added. From 1 choice of reacting atoms it relaxed 110 poses with the bonds half made, tried to climb from 4 of them to saddles, and drove the bonds from 10 other starts, and found 10 paths, repeats included. 3 of the lowest paths were then tried in DFT. The record gives one that runs downhill from the gas if there is one, and otherwise the lowest, preferring those without side reactions. Each saddle has a negative curvature in DFT, and was followed down on both sides. A lower path, or another reaction altogether, may exist. Any barrier between the gas and the path's start wasn't searched for in DFT.", "clusters": "A value “on a cluster” is the slab's in HSE06-D3(BJ), plus the named method's less HSE06-D3(BJ)'s on C2H14Si9, which is cut from each structure around the reacting atoms, with H on its 12 cut bonds. A gas is its own cluster. Those runs are our DFT code's, all-electron and scalar-relativistic, with the functionals in x2c-TZVPPall with added diffuse functions, and with no counterpoise correction. CCSD(T) is on restricted Hartree–Fock orbitals, with a frozen core and frozen natural orbitals, in x2c-TZVPPall, and MP2 adds the step to x2c-QZVPPall with diffuse functions, without extrapolating. Whatever the cluster leaves out, such as most of a molecule's binding by dispersion, stays the hybrid's. As a test of the cut, the change from r²SCAN+rVV10 to HSE06-D3(BJ) in the reaction energy differs by 0.06 eV between cluster and slab, or 2% of that value.", "zero_point_terms": "They are harmonic, from the vibrations of 10 atoms at and around the reacting bonds, with all the others held. Each is for r²SCAN+rVV10's own states, and needn't suit a method whose value is between others."}, "known_errors": ["This sort of step missed our check against measurements. Against the measured activation energy of acetylene's sticking on Si(001), with zero-point terms added and the lowest of our mechanisms, r²SCAN+rVV10 was 0.50 eV too low (311% of its size). On the same structures the error was 0.48 eV (302%) in HSE06-D3(BJ), 0.41 eV (255%) in rev-vdW-DF2, 0.01 eV (6%) in RPBE. An apparent activation energy of sticking is only a rough measure of the saddle's energy from the gas.", "In 94 random steps of this kind, a second search with two to four times the tries found a path more than 0.1 eV lower, or one with no barrier, in 6, where barriers averaged 1.0 eV. Six slower ones hadn't ended, and neither search can find a mechanism that wasn't among its routes.", "On our structures, mostly of non-metals, VASP's single points repeated 133 of r²SCAN+rVV10's barriers to 0.008 eV on average (1% of their mean size), and 159 reaction energies to 0.012 eV (1%). A finer k-mesh moved such values by under 0.01 eV on average (under 1%), and by 0.17 eV at most.", "Energies are electronic ones, extrapolated to no smearing, with no zero-point, thermal or entropy terms and no spin–orbit coupling. They hold for this slab and coverage, and the slab's size wasn't varied for this case."], "reacting_bonds": {"site_and_mechanism": "one C atom bonds to each site", "bonds_to_form": ["C295–Si3", "C296–Si4"]}, "outcome": "One saddle was found on the path.", "values": [{"quantity": "barrier"}, {"quantity": "saddle's energy from the gas"}, {"quantity": "reverse barrier"}, {"quantity": "largest rise", "definition": "Each method's own largest rise from one state to a later one, between the reactants and the products, among the states that it calculated. In r²SCAN+rVV10 it's from the path's start to the saddle.", "eV": {"r²SCAN+rVV10": 0.05, "CCSD(T) on a cluster": null, "HSE06-D3(BJ)": 0.04, "rev-vdW-DF2": 0.0, "RPBE": 0.0, "ωB97M-V on a cluster": null}, "agreement": "The slab's 3 methods with dispersion span 0.05 eV.", "zero_point_term_to_add_eV": {"r²SCAN+rVV10": -0.04}}, {"quantity": "adsorption energy, with a bond of the step's already formed", "definition": "The energy of the path's start less that of the reactants apart. In that state Si3–C295 formed already, so the step has begun. Only places near the reacting sites were searched.", "eV": {"r²SCAN+rVV10": -0.82, "CCSD(T) on a cluster": null, "HSE06-D3(BJ)": -0.76, "rev-vdW-DF2": -0.51, "RPBE": -0.3, "ωB97M-V on a cluster": null}, "agreement": "The slab's 3 methods with dispersion agree on the sign, and span 0.31 eV, or 38% of r²SCAN+rVV10's value. RPBE, without dispersion, has the same sign as r²SCAN+rVV10.", "zero_point_term_to_add_eV": {"r²SCAN+rVV10": 0.04}}, {"quantity": "reaction energy", "definition": "The energy of the path's end less that of the reactants apart. It's negative where the step releases energy. The product is the minimum in which this path ends, and may not be the lowest.", "eV": {"r²SCAN+rVV10": -3.11, "CCSD(T) on a cluster": -2.86, "HSE06-D3(BJ)": -3.17, "rev-vdW-DF2": -2.88, "RPBE": -2.55, "ωB97M-V on a cluster": -3.11}, "agreement": "The slab's 3 methods with dispersion agree on the sign, and span 0.29 eV, or 9% of r²SCAN+rVV10's value. RPBE, without dispersion, has the same sign as r²SCAN+rVV10.", "zero_point_term_to_add_eV": {"r²SCAN+rVV10": 0.14}}], "notes": ["CCSD(T) on a cluster gave no energy for the path's start and the saddle. A closed shell or a doublet on the cluster can't stand for the slab's spin.", "In rev-vdW-DF2 the atoms' moments differ much from r²SCAN+rVV10's in the saddle.", "ωB97M-V on a cluster gave no energy for the path's start and the saddle. A closed shell or a doublet on the cluster can't stand for the slab's spin."], "states": {"about": "All of these are r²SCAN+rVV10's, unless a key names another method. An atom's number is its place in the cell, and a bonded neighbour is any atom within about 1.3 times the sum of the covalent radii, which at a saddle can be a mere contact. Energies count from the surface before the step, with any arriving gas far away. An imaginary wavenumber is from DFT's curvature along a direction that the optimiser's model gave, so its size is a lower limit. Stiff vibrations are the harmonic ones above 1300 cm⁻¹, of the atoms around the reacting bonds alone. Bader's charges are left out where their basins were doubtful, and on a slab with covalent bonds between like atoms, where their signs can mislead. Löwdin's are on another scale, and are too positive by the electrons that their orbitals miss, as their mean shows. Atoms' moments are Hirshfeld's. A slab's gap and edges are those of the whole thin slab at its k-points, surface states and underside included, so they aren't the material's own. Those points omit Γ, so they can overstate even the slab's gap, and serve only to compare states. Where a molecule has no bound empty level, its LUMO is a state of its box. The dipole is the whole cell's, and is positive where its positive end is on top.", "in_order": [{"state": "the surface before the step", "is": "a minimum", "bonded_neighbours_Å": {"Si3": "Si4 2.25, Si27 2.40, Si31 2.41", "Si4": "Si3 2.25, Si32 2.42, Si28 2.43"}, "loewdin_charges_e": {"Si3": 0.1, "Si4": -0.06, "mean of all atoms": 0.04}, "moments_muB": {"cell": 0.0, "Si4": -0.17, "Si3": 0.15}, "gap_eV": {"r²SCAN+rVV10": 0.88, "HSE06-D3(BJ)": 1.2}, "band_edges_from_the_vacuum_eV": {"r²SCAN+rVV10": {"highest_filled": -4.82, "lowest_empty": -3.94}, "HSE06-D3(BJ)": {"highest_filled": -4.94, "lowest_empty": -3.75}}, "dipole_e_Å": 0.43}, {"state": "the arriving gas", "is": "a molecule of C₂H₂", "stiff_vibrations_per_cm": [2062, 3416, 3518], "bonded_neighbours_Å": {"C295": "H298 1.06, C296 1.20", "C296": "H297 1.06, C295 1.20"}, "loewdin_charges_e": {"C295": -0.16, "C296": -0.16, "mean of all atoms": 0.05}, "homo_lumo_gap_eV": {"r²SCAN+rVV10": 7.35, "HSE06-D3(BJ)": 7.76}}, {"state": "the path's start", "is": "a minimum", "energy_eV": -0.82, "lengths_Å": {"C295–Si3": 1.88, "C296–Si4": 3.45}, "stiff_vibrations_per_cm": [1596, 3069, 3184], "bonded_neighbours_Å": {"Si3": "C295 1.88, Si4 2.41, Si27 2.45, Si31 2.47", "Si4": "Si3 2.41, Si28 2.42, Si32 2.44", "C295": "H298 1.09, C296 1.30, Si3 1.88", "C296": "H297 1.08, C295 1.30"}, "loewdin_charges_e": {"Si3": 0.37, "Si4": 0.0, "C295": -0.4, "C296": -0.13, "mean of all atoms": 0.04}, "moments_muB": {"cell": 0.0, "C296": 0.71, "Si4": -0.55}, "gap_eV": {"r²SCAN+rVV10": 1.05, "HSE06-D3(BJ)": 1.39}, "dipole_e_Å": 0.42}, {"state": "the saddle", "is": "a saddle", "energy_eV": -0.77, "lengths_Å": {"C295–Si3": 1.89, "C296–Si4": 2.94}, "imaginary_wavenumber_per_cm": 431, "stiff_vibrations_per_cm": [1584, 3066, 3266], "bonded_neighbours_Å": {"Si3": "C295 1.89, Si4 2.39, Si27 2.45, Si31 2.47", "Si4": "Si3 2.39, Si28 2.43, Si32 2.44", "C295": "H298 1.09, C296 1.30, Si3 1.89", "C296": "H297 1.08, C295 1.30"}, "loewdin_charges_e": {"Si3": 0.37, "Si4": 0.0, "C295": -0.38, "C296": -0.15, "mean of all atoms": 0.04}, "moments_muB": {"cell": 0.0, "C296": 0.53, "Si4": -0.41}, "gap_eV": {"r²SCAN+rVV10": 1.08, "HSE06-D3(BJ)": 1.45}, "dipole_e_Å": 0.53}, {"state": "the path's end", "is": "a minimum", "energy_eV": -3.11, "lengths_Å": {"C295–Si3": 1.9, "C296–Si4": 1.9}, "stiff_vibrations_per_cm": [1491, 3086, 3113], "bonded_neighbours_Å": {"Si3": "C295 1.90, Si4 2.38, Si27 2.43, Si31 2.44", "Si4": "C296 1.90, Si3 2.38, Si28 2.43, Si32 2.44", "C295": "H298 1.09, C296 1.35, Si3 1.90", "C296": "H297 1.09, C295 1.35, Si4 1.90"}, "loewdin_charges_e": {"Si3": 0.32, "Si4": 0.32, "C295": -0.34, "C296": -0.34, "mean of all atoms": 0.04}, "gap_eV": {"r²SCAN+rVV10": 1.44, "HSE06-D3(BJ)": 1.87}, "dipole_e_Å": 0.66}]}, "structures": {"about": "Positions in Å of the reacting groups and the atoms that hold them, with the vacuum along +z. The slab is periodic in its plane, so two bonded atoms may be printed a cell apart. The minima and saddles are r²SCAN+rVV10's.", "the path's start": "Si3 8.41 15.07 14.91; Si4 10.81 15.06 14.82; Si27 7.73 13.12 13.58; Si28 11.49 13.12 13.56; Si31 7.79 17.18 13.80; Si32 11.43 17.18 13.80; C295 7.91 15.10 16.72; C296 8.83 15.17 17.64; H297 9.91 15.19 17.71; H298 6.85 15.09 16.98", "the saddle": "Si3 8.44 15.07 14.87; Si4 10.84 15.06 14.85; Si27 7.73 13.11 13.59; Si28 11.50 13.11 13.56; Si31 7.79 17.19 13.80; Si32 11.43 17.18 13.80; C295 8.27 15.12 16.75; C296 9.39 15.17 17.40; H297 10.46 15.19 17.48; H298 7.30 15.13 17.26", "the path's end": "Si3 8.42 15.08 14.82; Si4 10.80 15.08 14.82; Si27 7.72 13.10 13.58; Si28 11.50 13.10 13.58; Si31 7.77 17.21 13.81; Si32 11.44 17.21 13.81; C295 8.93 15.09 16.64; C296 10.28 15.09 16.64; H297 10.88 15.11 17.55; H298 8.33 15.11 17.55"}, "run_times": ["relaxations with the learned potential PET-MAD and D3(BJ) (294 atoms): 118 s on 8 vCPUs (AMD EPYC).", "search for the step's paths with the learned potential PET-MAD and D3(BJ) (298 atoms): 6,070 s on 16 vCPUs (AMD EPYC).", "r²SCAN+rVV10 relaxation in our DFT code, with the learned potential PET-MAD choosing the steps, 4 runs (294 to 298 atoms): 231 to 798 s each on 16 vCPUs (AMD EPYC).", "a run of our DFT code that needed more memory, 10 runs (294 to 298 atoms): 304 to 9,474 s each on 16 vCPUs (AMD EPYC, Intel Xeon).", "r²SCAN+rVV10 single point in our DFT code, with a search for lower electronic states, 7 runs (294 to 298 atoms): 510 to 1,677 s each on 32 vCPUs (AMD EPYC, AMD EPYC 9755, Intel Xeon).", "r²SCAN+rVV10 relaxation of a molecule in our DFT code, with the learned potential PET-MAD choosing the steps (4 atoms): 30 s on 8 vCPUs (AMD EPYC).", "r²SCAN+rVV10 single point of a molecule in our DFT code, with a search for lower electronic states (4 atoms): 27 s on 8 vCPUs (AMD EPYC).", "r²SCAN+rVV10 search for saddles and their ends in our DFT code, with the learned potential PET-MAD choosing the steps (298 atoms): 16,106 s on 32 vCPUs (Intel Xeon).", "rev-vdW-DF2 single point of a molecule in our DFT code, with a search for lower electronic states (4 atoms): 10 s on 8 vCPUs (AMD EPYC).", "RPBE single point of a molecule in our DFT code, with a search for lower electronic states (4 atoms): 5 s on 8 vCPUs (AMD EPYC).", "HSE06-D3(BJ) single point of a molecule in our DFT code, with a search for lower electronic states (4 atoms): 11 s on 8 vCPUs (AMD EPYC).", "rev-vdW-DF2 single point in our DFT code, with a search for lower electronic states (294 atoms): 308 s on 32 vCPUs (AMD EPYC).", "RPBE single point in our DFT code, with a search for lower electronic states (294 atoms): 599 s on 16 vCPUs (Intel Xeon).", "HSE06-D3(BJ) single point in our DFT code, with a search for lower electronic states (294 atoms): 80 s on one H100.", "rev-vdW-DF2 single points on 3 structures in our DFT code, with a search for lower electronic states (298 atoms): 2,463 s on 32 vCPUs (AMD EPYC 9755).", "RPBE single points on 3 structures in our DFT code, with a search for lower electronic states (298 atoms): 4,599 s on 16 vCPUs (Intel Xeon).", "HSE06-D3(BJ) single points on 3 structures in our DFT code, with a search for lower electronic states (298 atoms): 6,370 s on 32 vCPUs (Intel Xeon).", "r²SCAN+rVV10 force constants by finite differences in our DFT code, 4 runs (294 to 298 atoms): 1,394 to 24,540 s each on 16 vCPUs (AMD EPYC, AMD EPYC 9755).", "r²SCAN+rVV10 force constants by finite differences in our DFT code (4 atoms): 42 s on 8 vCPUs (AMD EPYC).", "single points of a molecule or a capped cluster in HSE06-D3(BJ), ωB97M-V, r²SCAN+rVV10, in a triple-zeta basis, in our DFT code, 3 runs (4 to 25 atoms): 3 to 93 s each on 8 vCPUs (AMD EPYC, Intel Xeon).", "CCSD(T) of a molecule or a capped cluster in a triple-zeta basis, with MP2 in a quadruple-zeta one, in our DFT code, 2 runs (21 to 25 atoms): 117 to 222 s each on 32 vCPUs (Intel Xeon).", "CCSD(T) of a molecule or a capped cluster in a triple-zeta basis, with MP2 in a quadruple-zeta one, in our DFT code (4 atoms): 5 s on 8 vCPUs (AMD EPYC)."]}